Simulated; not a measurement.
{"formula": "K2AuTlO", "space_group": "P2_1/m", "property": "Mössbauer parameters", "of": {"nucleus": "197Au"}, "method": {"name": "r²SCAN+rVV10", "program": "dft", "known_error": "Those of linear gold(I) were 11 to 38% too small, and those of square-planar gold(III) up to 1.9 mm/s off, most of all where the measured one is near zero."}, "notes": ["Spin–orbit coupling is left out, which can move the gradients at and beside Au and Tl. In our tests it moved some heavy elements' by next to nothing, and Bi's in Bi₂Se₃ by over half.", "The line was fitted to shifts from −1.47 to +2.45 mm/s, so one outside that range may be further off.", "The remaining notes are on the crystal's structure and ground state.", "Without spin–orbit coupling, a narrow gap in r²SCAN+rVV10 of a compound of Sb, Te, Hg or Tl can be too wide as well as too narrow."], "values": {"sites": {"Au": {"isomer_shift_mm_per_s": null, "quadrupole_splitting_mm_per_s": 1.3, "Vzz_1e21_V_per_m2": 12.2, "asymmetry": 0.08, "Vzz_axis": "at 84° to its shortest bond (to Tl)"}}}, "structure": {"cell": {"a": 8.119, "b": 4.126, "c": 8.432, "beta": 102.51}, "sites": [["K", "2e", 0.1311, 0.25, 0.4208], ["K", "2e", 0.2145, 0.25, 0.8648], ["Au", "2e", 0.6785, 0.25, 0.813], ["Tl", "2e", 0.5439, 0.25, 0.3619], ["O", "2e", 0.8073, 0.25, 0.3486]], "relaxed_in": "r²SCAN+rVV10", "starting_structure": "a calculated one from the Alexandria database"}, "ground_state": {"method": "r²SCAN+rVV10", "program": "dft", "energy_above_hull_meV_per_atom": 112, "magnetic_order": "none"}, "notes_on_the_results": {"notes": ["The parameters are for atoms at rest. Velocities are for the γ ray of 77.3 keV. The splitting has the sign of eQVzz, for the ground level's tabulated quadrupole moment Q of +547 mb (Stone, IAEA, INDC(NDS)-0833, 2021).", "At Au the isomer shift comes out as +6.85 mm/s.", "By Löwdin's projections in the DFT code, Au's d orbitals hold 9.86 electrons, and dxy + dx²−y² − (dxz + dyz)/2 − dz² is −0.04, with z along the axis of Vzz. These counts move charge from anions to cations, so they compare only between sites with like neighbours, and to about 0.03 electron. A positive imbalance makes Vzz more positive, but uneven p orbitals, which aren't counted, often outweigh it.", "The isomer shift is against a source in Pt, from the density at the nucleus by a straight line that is fitted to the measured shifts of 12 sites. It misses those by nearly a fifth of their range, so the shift isn't given as a value."]}, "run_times": {"this_property": ["r²SCAN+rVV10 single point with electric field gradients (10 atoms, 150 k-points): 51 s on 4 vCPUs (Intel Xeon).", "r²SCAN+rVV10 single point (10 atoms, 150 k-points): 14 s on 16 vCPUs (Intel Xeon).", "Together these used 7.1 vCPU-minutes."]}}